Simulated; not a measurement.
{"formula": "K3In2I5", "space_group": "C2/m", "property": "spin–orbit splittings at the band edges", "method": {"name": "r²SCAN with spin–orbit coupling", "program": "dft", "known_error": "In our tests on 11 semiconductors with no atom heavier than tellurium, r²SCAN's split-off energies were typically 5% under the measured ones (in Carrier and Wei, arXiv:cond-mat/0403409), while its gaps are usually too narrow, and its spin splittings have had only one test against measurement (Sakano et al., arXiv:1205.3005)."}, "notes": ["The bands, and so the gap, were made self-consistent with spin–orbit coupling, with no atom moved.", "The crystal has an inversion, which with time reversal keeps every level twofold, so no band's spins are split.", "Coordinates of k are in the reciprocal axes of the conventional cell.", "The remaining notes are on the crystal's structure and ground state.", "The gap of a halide in r²SCAN+rVV10 is typically 25 to 35% too narrow, by our tests."], "values": {"r²SCAN_gap_without_the_coupling_eV": 2.65, "r²SCAN_gap_with_the_coupling_eV": 2.57, "valence_top_at": "zone-boundary point k = (1, 0, 0)", "conduction_bottom_at": "zone-boundary point k = (1, 0, −0.5)", "valence_spin_splitting_meV": 0, "valence_spin_splitting_coefficient_α_eV_Å": 0, "conduction_spin_splitting_meV": 0, "conduction_spin_splitting_coefficient_α_eV_Å": 0}, "structure": {"cell": {"a": 16.338, "b": 4.923, "c": 12.097, "beta": 119.47}, "sites": [["K", "2a", 0, 0, 0], ["K", "4i", 0.1995, 0, 0.7985], ["In", "4i", 0.4002, 0, 0.5984], ["I", "2c", 0, 0, 0.5], ["I", "4i", 0.1994, 0, 0.3007], ["I", "4i", 0.4004, 0, 0.101]], "relaxed_in": "r²SCAN+rVV10", "starting_structure": "a calculated one from the Alexandria database"}, "ground_state": {"method": "r²SCAN+rVV10", "program": "dft", "energy_above_hull_meV_per_atom": 31, "magnetic_order": "none"}, "notes_on_the_results": {"notes": ["Without the coupling, neither edge is a threefold level that lies clear of the other bands, so no split-off energy is given."]}, "run_times": {"this_property": ["r²SCAN single point, 2 runs (10 atoms): 14 s (24 k-points) and 31 s (108 k-points) on 4 vCPUs (Intel Xeon).", "r²SCAN single point with band energies (10 atoms, 24 k-points, bands at 65 k-points): 15 s on 16 vCPUs (Intel Xeon).", "r²SCAN single point with band energies (10 atoms, 24 k-points, bands at 35 k-points): 28 s on 4 vCPUs (Intel Xeon).", "r²SCAN+SOC single point with band energies (10 atoms, 24 k-points, with a search for the band edges over many further k-points): 18 s on 16 vCPUs (Intel Xeon).", "Together these used 14 vCPU-minutes."]}}